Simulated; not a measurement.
{"formula": "Cu3Sn", "space_group": "Pm-3m", "property": "surface energy and work function", "of": {"face": "(1 0 0)", "termination": "half a plane of CuSn, with 2 Cu at 1.91 Å beneath it as cut"}, "method": {"name": "r²SCAN on a slab", "program": "dft"}, "notes": ["The cut leaves half of one plane on each side, and a face that ends in a whole plane can have very different values.", "The cut breaks 40.9 Cu–Sn (2.71 Å) and 27.3 Cu–Cu (2.71 Å) bonds per nm², for the two new faces together.", "The slab is bare and stoichiometric. A learned potential (PET-OMat) chose its cut and starting positions, from which r²SCAN relaxed it, with its middle held.", "The values leave out spin–orbit coupling.", "The remaining notes are on the crystal's structure and ground state.", "r²SCAN puts grey tin, the reference for Sn, about 0.1 eV per atom too far below white tin, the metal (against the real difference in Mehl et al., arXiv:2010.07168). So a metal's formation energy can be about 0.1 eV too high for each Sn atom, as our fit to measured intermetallics also finds, with a wide scatter. That changes its energy above the hull only where elemental Sn is a competing phase."], "caution": "Some of these results are doubtful; see the notes after them.", "structure": {"cell": {"a": 3.829}, "sites": [["Cu", "3c", 0, 0.5, 0.5], ["Sn", "1a", 0, 0, 0]], "relaxed_in": "r²SCAN", "starting_structure": "a calculated one from the Alexandria database", "slab": {"atoms": 32, "thickness_A": 15.3, "surface_cell": {"a": 3.83, "b": 7.66, "gamma": 90.0}}}, "values": {"surface_energy_J_per_m2": null, "work_function_eV": null}, "ground_state": {"method": "r²SCAN", "program": "dft", "energy_above_hull_meV_per_atom": 74, "magnetic_order": "none"}, "notes_on_the_results": {"notes": ["More than 3.5 Å below the face, neighbouring atoms move 0.6 Å against each other as the slab relaxes, so it may no longer be a piece of this crystal. So its figures are unreliable, and none is given as a value.", "The remaining notes are on the crystal's structure and ground state.", "Another structure of this formula, one from the Materials Project in space group P6_3/mmc, lies 47 meV per atom below the crystal."], "on_the_method": {"known_error": "None applies, since it gives no value."}}, "run_times": {"this_property": ["The learned potential PET-OMat, first guess at the structure, which DFT may not use (4 atoms): 9 s on 4 vCPUs (AMD EPYC).", "The learned potential PET-OMat, screening and relaxations of candidate slabs, 3 runs (at most 112 atoms): from 47 s (1 face) to 4.3 min (8 faces) on 16 vCPUs (AMD EPYC), summing to 6.2 min.", "r²SCAN relaxation in a fixed cell, 5 runs (cell with vacuum, 4 steps): from 11 s (16 atoms, 100 k-points) to 51 s (48 atoms, 35 k-points) on 16 vCPUs, summing to 2.8 min.", "r²SCAN single point, 4 runs (cell with vacuum): from 33 s (28 atoms, 100 k-points) to 2.1 min (32 atoms, 120 k-points) on 16 vCPUs, summing to 5.3 min.", "r²SCAN single point, 5 runs: from 7 s (4 atoms, 3,000 k-points) to 1.7 min (16 atoms, 225 k-points, cell with vacuum) on 4 vCPUs, summing to 3.9 min.", "Together these used 4.1 vCPU-hours.", "These runs were for 5 cuts of its faces together."]}}